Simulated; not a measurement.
{"formula": "ZrRh2", "space_group": "P6_3/mmc", "property": "electric field gradients and quadrupole couplings", "method": {"name": "r²SCAN", "program": "dft", "known_error": "In our tests on 74 crystals, 83 quadrupole couplings of various elements lay typically 10% from the measured ones, and within 25% four times in five, though small ones can be far off."}, "notes": ["The gradients are for atoms at rest. Vzz is the tensor's principal value of largest size. A coupling is the size of eQVzz/h, for the isotope's tabulated quadrupole moment Q (Stone, IAEA, INDC(NDS)-0833, 2021). A site's number counts its element's sites in the structure's order."], "caution": "Some of these results are doubtful; see the notes after them.", "structure": {"cell": {"a": 4.485, "c": 5.525}, "sites": [["Zr", "2c", "1/3", "2/3", 0.25], ["Rh", "2a", 0, 0, 0], ["Rh", "2d", "1/3", "2/3", 0.75]], "relaxed_in": "r²SCAN", "starting_structure": "a calculated one from the Alexandria database"}, "values": {"sites": {"Zr": {"Vzz_1e21_V_per_m2": 0.83, "asymmetry": 0.0, "Vzz_axis": "along c (towards a neighbouring Rh)", "isotope": "91Zr", "quadrupole_coupling_size_MHz": 3.53, "highest_NQR_line_MHz": 1.06}, "Rh1": {"Vzz_1e21_V_per_m2": -2.44, "asymmetry": 0.0}, "Rh2": {"Vzz_1e21_V_per_m2": 7.97, "asymmetry": 0.0}}}, "ground_state": {"method": "r²SCAN", "program": "dft", "energy_above_hull_meV_per_atom": 38, "magnetic_order": "none"}, "notes_on_the_results": {"notes": ["At Rh1 and Rh2, a coarser mesh of k-points may change the gradient by up to a quarter, or by 0.04 × 10²¹ V/m² where it is small.", "The remaining notes are on the crystal's structure and ground state.", "Another structure of this formula, one from OQMD in space group Pnma, lies 16 meV per atom below the crystal."]}, "run_times": {"this_property": ["r²SCAN single point with electric field gradients, 2 runs (6 atoms): 24 s (4,860 k-points) and 30 s (2,352 k-points) on 4 vCPUs."]}}